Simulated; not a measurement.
{"property": "XPS core-level shifts at a defect", "host": "bixbyite In₂O₃", "formula": "In2O3", "space_group": "Ia-3", "defect": "C on a site of O next to Mo on a site of In", "symbol": "C_O–Mo_In(+3)", "charge": 3, "series": ["Core-level shifts of Mo in bixbyite In₂O₃", "Core-level shifts of the host's atoms around a guest on a site of O next to Mo on a site of In in bixbyite In₂O₃"], "method": "Every value is calculated by DFT, and not measured, in the plane-wave PAW program VASP 6.6.1. The cell has 160 sites, on a lattice from r²SCAN in our DFT code, with one mean-value k-point, a cutoff of 410 eV and the PAW files C, In_d, Mo_sv and O. The start is the lowest state of this charge in an earlier search of many sites, shapes and spins, in r²SCAN and HSE06. Its relaxation is in the meta-GGA r²SCAN, as a closed shell. That state's bonds, charges and core levels are used to choose at most three atoms, within 5.5 Å of the defect. On that structure, r²SCAN, the screened hybrid HSE06 and the GGA PBEsol give each one's binding energy as the difference of two total energies (ΔSCF), without and with a whole core hole. Its electron leaves the cell, the valence electrons relax, and the atoms and the other core electrons are held. The hole has no spin, and there is no spin–orbit coupling. Such an energy holds a constant of the PAW file, so only its shift is given, from a reference in the same supercell. Our own code aligns each cell with the perfect one by its far atoms' core levels, and takes out the potential of a charged defect's images, as Kumagai and Oba's point charges (Phys. Rev. B 89, 195205) in the crystal's calculated static permittivity. Bader charges are from critic2, with the smooth valence density summed in the whole density's basins, so they can differ from all-electron ones. The warm-ups start from neutral atoms' density, which in a charged cell draws a harmless warning from VASP's mixer (BRMIX).", "definitions": "A positive shift is to a higher binding energy. It's that between two peaks of one sample, with one Fermi level, in the limit of few defects. A defect that moves the Fermi level also moves all the peaks together, which isn't counted. A charged defect's own potential is counted, with no screening by free carriers or by a nearby defect of the other sign. The initial-state part is from the Kohn–Sham core level in the ground state, and the screening part is the rest, which is negative where the electrons screen the hole better than at the reference. The final state is the one that an SCF with a closed shell reached, and there are no satellites, widths or intensities. Few atoms lie beside a dilute defect, so a shift doesn't show that its peak could be seen. A small v is a vacancy.", "lab_check": "This method missed its lab check, whose mark was a mean miss of 25%. On 36 shifts of a host's atom with one or two known bonds changed, r²SCAN's mean miss was 0.63 eV, or 56% of the measured shifts' mean size (59% in HSE06 and 52% in PBEsol). Of the 34 that were measured at 0.3 eV or more, it gave 33 the right sign and 1 almost no shift, but it gave the smaller shift of Si–H in silicon the wrong sign. All are lines of O, C, Si, Ge or As, so no metal's line was checked, and none was measured at a lone defect in a bulk crystal. They are of the same bond at a surface, at an interface or in a film, where its strain, screening and charge differ. Our shift was too large in 13 of the 14 where our defect was charged (mostly O–H), and too small in 15 of the 22 where it was neutral. On 6 shifts between two forms of a guest, mostly in heavily doped or implanted samples, r²SCAN's mean miss was 2.55 eV (89%), with every sign right. Most of that miss is from two shifts in SiO₂ between forms of opposite charge, which it made about 2.5 times too large.", "known_error": "In our tests in r²SCAN, a cell about twice as large moved 35 shifts at 16 charged defects by a mean 0.02 eV (1.5% of their mean size) and at most 0.08, and 12 shifts at 6 neutral ones by a mean 0.04 eV (6%) and at most 0.15, at a deep defect in silicon. A cutoff of 600 eV with harder PAW files for the light elements moved 20 shifts by a mean 0.01 eV (0.7%). Like atoms' core levels in the perfect cells differ by up to 0.04 eV, and mostly by under 0.01, so a shift of under 0.1 eV means little. Searching 61 defects again, with three times the random moves, found a lower state at 7 of their 183 stable charges (4%).", "notes": ["In our test on one pair of gas molecules, the frozen core of this PAW file for Mo made the Mo 3d shift 7% larger than all-electron ΔSCF's in PySCF."], "lines": [{"line": "C 1s", "atom": "C1", "which": "the defect's own C", "neighbours_in_r²SCAN": "1 O at 1.34 Å, 1 Mo at 1.82 Å and 1 In at 2.44 Å", "Bader_charge_in_r²SCAN_e": -0.06, "against": "the line of C_O(+2) in the same crystal", "no_value": {"r²SCAN": "Its reference gave no value. With the core hole, the electrons didn't pass our tests of convergence."}}, {"line": "Mo 3d", "atom": "Mo2", "which": "the defect's own Mo", "neighbours_in_r²SCAN": "1 C at 1.82 Å and 5 O at 2.02 to 2.13 Å", "Bader_charge_in_r²SCAN_e": 2.22, "against": "the line of Mo_In(+3) in the same crystal", "note": "With the hole in the reference the lowest empty level lies only 0.15 eV in r²SCAN and 0.17 eV in PBEsol above the highest filled one, at this k-point, and the far atoms feel only part of the charge that they do of a hole in the perfect crystal (71% in r²SCAN and 72% in PBEsol). So some charge may have fallen towards that hole, or another final state may lie close by, and this shift is less sure.", "shift_eV": {"r²SCAN": -2.31, "HSE06": -2.73, "PBEsol": -2.07}, "agreement_between_methods": "The three methods agree on the sign. They span 0.66 eV, or 28% of their mean size.", "parts_in_r²SCAN_eV": {"initial_state": -2.32, "screening": 0.01}, "alignment_and_images_included_in_r²SCAN_eV": -0.02, "reference_sites_in_r²SCAN": [{"neighbours": "6 O at 1.85 to 2.17 Å", "Bader_charge_e": 2.78}]}, {"line": "O 1s", "atom": "O3", "which": "the O whose bonds the defect changes most, or one of several such, which is on or near a site of its own, 1.3 Å from the nearest part of the defect", "neighbours_in_r²SCAN": "1 C at 1.34 Å and 2 In at 2.19 to 2.45 Å", "Bader_charge_in_r²SCAN_e": -1.26, "against": "the line of O in the perfect crystal", "note": "With the hole the far atoms feel only part of the charge that they do of a hole in the perfect crystal (70% in r²SCAN, 69% in HSE06 and 68% in PBEsol). So some charge may have fallen towards that hole, or another final state may lie close by, and this shift is less sure.", "shift_eV": {"r²SCAN": 3.35, "HSE06": 3.48, "PBEsol": 3.15}, "agreement_between_methods": "The three methods agree on the sign. They span 0.33 eV, or 10% of their mean size.", "parts_in_r²SCAN_eV": {"initial_state": 3.24, "screening": 0.11}, "alignment_and_images_included_in_r²SCAN_eV": 0.82, "reference_sites_in_r²SCAN": [{"neighbours": "4 In at 2.13 to 2.23 Å", "Bader_charge_e": -1.29}]}], "structure_in_r²SCAN": {"shape": "One C lies between the sites, with 1 O at 1.34 Å, 1 Mo at 1.82 Å and 1 In at 2.44 Å. One Mo lies on a 6-fold site of In, with 1 C at 1.82 Å and 5 O at 2.02 to 2.13 Å. A 4-fold site of O is empty, 1.06 Å from the C and 2.05 Å from the Mo. Those two atoms are 1.82 Å apart. Of the host's other atoms, these have drawn apart: In–O from 2.23 to 3.20 Å. The site of In that holds Mo is of kind 1 of 2, which has 6 O at 2.18 Å in the perfect crystal.", "largest_force_eV_per_Å": 0.03, "nearest_and_most_shifted_atoms": {"columns": "atom, x, y and z (Å from the defect's middle), Bader charge (e), and initial-state shift (eV; C 1s, In 3d, Mo 3d and O 1s) from its own site in the perfect crystal, or for one of the defect's own atoms from its reference", "rows": ["C1 -0.643 0.156 0.291 -0.06 -2.05", "Mo2 0.955 -0.720 0.338 +2.22 -2.32", "O3 -1.834 0.379 0.864 -1.26 +3.24", "O4 2.200 0.090 -1.029 -1.24 +1.46", "O5 1.963 0.549 1.629 -1.25 +1.18", "O6 -0.129 -1.743 1.781 -1.22 +1.28", "O7 0.233 -2.161 -0.968 -1.25 +1.24", "O8 2.382 -2.045 1.203 -1.25 +0.89", "In9 1.170 1.805 -1.902 +1.89 +1.23", "In10 -1.114 -0.872 -2.264 +1.88 +1.25", "In11 -1.439 2.466 0.354 +1.88 +1.55", "O12 0.104 0.618 -3.246 -1.26 +1.28", "O13 -0.204 3.272 -1.132 -1.26 +1.43", "In14 -1.697 -0.871 2.970 +1.92 +1.13", "O15 -2.585 -1.786 -1.079 -1.26 +1.20", "O16 0.160 2.937 1.689 -1.27 +1.06", "In17 -3.995 -0.853 0.291 +1.92 +1.26", "O18 -2.682 3.283 1.833 -1.27 +1.32"]}, "references": {"C_O(+2)": "One C lies between the sites, with 2 O at 1.28 to 1.31 Å and 2 In at 2.21 to 2.59 Å. A 4-fold site of O is empty, 2.30 Å from the C. Of the host's other atoms, these have drawn apart: In–O from 2.23 to 3.11 Å and O–In from 2.18 to 2.90 Å.", "Mo_In(+3)": "One Mo lies on a 6-fold site of In, with 6 O at 1.85 to 2.17 Å. The site of In that holds Mo is of kind 2 of 2, which has 6 O at 2.13 to 2.23 Å in the perfect crystal."}, "primitive_cell_Å": ["5.0785 5.0785 5.0785", "5.0785 -5.0785 -5.0785", "-5.0785 5.0785 -5.0785"], "supercell_matrix": [[-1, 1, 0], [-1, -1, -2], [-1, -2, -1]], "nearest_image_Å": 14.4}, "run_times": ["r²SCAN relaxation in VASP, with core levels and a triplet's single point, 3 runs (160 atoms): 1,248 to 3,284 s each on 16 vCPUs (AMD EPYC).", "r²SCAN relaxation of the perfect cell in VASP, with core levels and Bader charges (160 atoms): 545 s on 16 vCPUs (AMD EPYC).", "r²SCAN single point in VASP, and its Bader charges in critic2, 4 runs (160 atoms): 526 to 965 s each on 16 vCPUs (AMD EPYC).", "r²SCAN single points without a core hole and with each, in VASP, from a semilocal warm-up, 4 runs (160 atoms): 1,409 to 5,791 s each on 16 vCPUs (AMD EPYC, Intel Xeon).", "r²SCAN single points without a core hole and with each, in VASP, from a semilocal warm-up (160 atoms): 2,080 s on 32 vCPUs (Intel Xeon).", "HSE06 single point without a core hole, in VASP, from a semilocal warm-up, 3 runs (160 atoms): 1,614 to 3,504 s each on 16 vCPUs (AMD EPYC, Intel Xeon).", "HSE06 single point with a core hole, in VASP, from a semilocal warm-up, 4 runs (160 atoms): 2,359 to 3,142 s each on 16 vCPUs (AMD EPYC).", "PBEsol single points without a core hole and with each, in VASP, from a semilocal warm-up, 3 runs (160 atoms): 446 to 1,323 s each on 16 vCPUs (AMD EPYC).", "PBEsol single point without a core hole, in VASP, from a semilocal warm-up (160 atoms): 215 s on 16 vCPUs (AMD EPYC)."]}